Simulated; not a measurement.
{"formula": "NpSe2I2", "space_group": "C2/m", "property": "effective masses", "method": {"name": "r²SCAN+rVV10 without spin–orbit coupling or phonons, as the bare bands' conductivity masses, averaged over each edge's carriers at 300 K", "program": "The DFT code and BoltzTraP2 26.3.1"}, "notes": ["The layers lie in the ab plane.", "A carrier's mass is the harmonic mean over directions.", "The distance to the next band is the least at one k-point, among the states within 0.1 eV of the edge.", "The masses are averaged over magnetic domains.", "The moments are held in their order, which a real crystal may have lost at 300 K. Another order, even of nearly the same energy, can halve or double a heavy mass.", "In reality an actinide's 5f bands are much changed by spin–orbit coupling and by correlation, which are left out, so the figures for any edge that is made of them are only a rough guide.", "The remaining notes are on the crystal's structure and ground state.", "A partly filled 5f shell has several states in r²SCAN, and a calculation can end in one that is up to 0.1 eV per atom above the lowest, with another gap and another ranking of the magnetic orders.", "The ground state's moments on neptunium are the spins alone, without the orbital moments that spin–orbit coupling brings. The real moments on neptunium, and their order, may be quite different, or they may vanish.", "r²SCAN puts the filled 5f levels of neptunium too high and the empty ones too low, so the real gap may be much wider than r²SCAN's, as it was by 1.5 to 2 eV in our tests of three dioxides.", "r²SCAN+rVV10 can choose the wrong magnetic order, or give one to a crystal that really has none."], "caution": "Some of these results are doubtful; see the notes after them.", "structure": {"cell": {"a": 7.54, "b": 13.553, "c": 7.564, "beta": 111.61}, "sites": [["Np", "4g", 0, 0.1423, 0], ["Se", "4i", 0.1164, 0, 0.3099], ["Se", "4i", 0.3097, 0, 0.132], ["I", "8j", 0.2428, 0.1932, 0.7496]], "relaxed_in": "r²SCAN+rVV10", "starting_structure": "a calculated one from the Alexandria database"}, "values": {"electron_mass_mₑ": 12, "electron_masses_by_direction_mₑ": {"at 11° from [101]": 8.7, "along b": 12, "at 11° from [10−1]": 18}, "electron_mass_within_layers_mₑ": 12, "electron_density_of_states_mass_mₑ": 8.6, "effective_density_of_conduction_states_at_300_K_per_cm3": 6.3e+20, "distance_to_the_next_conduction_band_of_its_spin_eV": 0.0, "hole_mass_mₑ": 3.9, "hole_masses_by_direction_mₑ": {"along b": 2.4, "at 2° from c": 4.8, "at 2° from the normal to the bc plane": 6.6}, "hole_mass_within_layers_mₑ": 3.5, "hole_density_of_states_mass_mₑ": 6.3, "effective_density_of_valence_states_at_300_K_per_cm3": 3.9e+20, "distance_to_the_next_valence_band_of_its_spin_eV": 0.0}, "ground_state": {"method": "r²SCAN+rVV10", "program": "dft", "energy_above_hull_meV_per_atom": 32, "magnetic_order": "antiferromagnetic"}, "notes_on_the_results": {"notes": ["The gap of these bands, 0.75 eV, is well under HSE06's, 1.62, so their edges may be other states than the real ones, or have other shapes.", "The magnetic cell is twice as large as the crystal's primitive cell. That folds the bands, so the next band can be the same one, brought from another wavevector.", "The remaining notes are on the crystal's structure and ground state.", "Another structure of this formula, one from Alexandria in space group P-1, lies 6 meV per atom below the crystal.", "In its magnetic order, a distortion strains the crystal by up to 0.3% and shifts atoms by up to 0.04 Å, which is averaged out in the structure that is given.", "The ground state's band edges weren't searched for again with spin–orbit coupling, so its gap with that may be too wide."], "on_the_method": {"known_error": "We have no test on magnets or on bands as narrow as its electrons' and holes', whose masses depend strongly on the functional, and whose real carriers often hop as small polarons."}}, "run_times": {"this_property": ["r²SCAN+rVV10 single point with band energies, 6 runs (20 atoms, 90 k-points, spin-polarised): from 8.0 min (bands at 320 k-points) to 23 min (bands at 271 k-points) on 16 vCPUs, summing to 93 min.", "BoltzTraP2, band interpolation and Boltzmann transport (20 atoms, 22 bands, 569 irreducible k-points): 11 s on 4 vCPUs (AMD EPYC).", "Together these used 25 vCPU-hours."]}}